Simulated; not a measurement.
{"formula": "C11H11NO5Zn", "space_group": "P-1", "property": "surface energy and band edges", "of": {"face": "(-1 1 1)", "termination": "3 H, with OH3 at 0.39 Å beneath it as cut"}, "method": {"name": "r²SCAN+rVV10 on a slab, with HSE06 for the band edges that are marked so", "program": "dft", "known_error": "In our tests on ten faces, ionisation energies were on average 0.4 eV off in HSE06 and 0.8 in r²SCAN, and up to 1.1 and 1.7 too low (MgO), and seven faces' affinities 0.3 and 0.4 eV off on average, and up to 0.9 and 1.2; the surface energy is untested."}, "notes": ["The band edges are the crystal's own, and leave out the face's states in the gap.", "Layers, chains or molecules can stay where the learned potential left them, with forces under the limit, so the outer atoms' moves are unsure.", "The cut breaks 1.7 Zn–O (2.00 Å) bonds per nm², for the two new faces together.", "The slab is bare and stoichiometric. A learned potential (PET-OMat) chose its cut and starting positions, from which r²SCAN+rVV10 relaxed it, with its middle held. A reconstruction may have been missed.", "The remaining notes are on the crystal's structure and ground state.", "The gap in r²SCAN+rVV10 is typically 20 to 30% too narrow, by our tests."], "caution": "Some of these results are doubtful; see the notes after them.", "structure": {"cell": {"a": 8.031, "b": 8.728, "c": 8.646, "alpha": 102.59, "beta": 99.77, "gamma": 98.69}, "sites": [["N", "2i", 0.1631, 0.4678, 0.1438], ["H", "2i", -0.009, 0.702, 0.7775], ["H", "2i", 0.0195, 0.5491, 0.3056], ["H", "2i", 0.0371, 0.2344, 0.0192], ["H", "2i", 0.2068, 0.2479, 0.1841], ["H", "2i", 0.2106, 0.9639, 0.067], ["H", "2i", 0.2364, 0.5493, 0.5988], ["H", "2i", 0.2458, 0.4207, 0.9248], ["H", "2i", 0.3171, 0.6219, 0.0484], ["H", "2i", 0.4105, 0.4628, 0.1019], ["H", "2i", 0.4692, -0.017, 0.2759], ["H", "2i", 0.4518, 0.7761, 0.5852], ["Zn", "2i", 0.0765, 0.8977, 0.3902], ["C", "2i", 0.0995, 0.3022, 0.1421], ["C", "2i", 0.1142, 0.5865, 0.237], ["C", "2i", 0.2006, 0.9731, 0.752], ["C", "2i", 0.2439, 0.2323, 0.5063], ["C", "2i", 0.2919, 0.4958, 0.0484], ["C", "2i", 0.3371, 0.9798, 0.0379], ["C", "2i", 0.3523, 0.5278, 0.5564], ["C", "2i", 0.3544, 0.9874, 0.8818], ["C", "2i", 0.3776, 0.3714, 0.5066], ["C", "2i", 0.4825, -0.0086, 0.1554], ["C", "2i", 0.4737, 0.6556, 0.5494], ["O", "2i", 0.0811, 0.0433, 0.7889], ["O", "2i", 0.1326, 0.259, 0.591], ["O", "2i", 0.1673, 0.7316, 0.2476], ["O", "2i", 0.2023, 0.8914, 0.6126], ["O", "2i", 0.2506, 0.0984, 0.4189]], "relaxed_in": "r²SCAN+rVV10", "starting_structure": "a measured one from the Crystallography Open Database", "slab": {"atoms": 290, "thickness_A": 24.9, "surface_cell": {"a": 10.93, "b": 10.76, "gamma": 77.4}}}, "values": {"surface_energy_J_per_m2": 0.24, "ionisation_energy_eV": 6.24, "electron_affinity_eV": 2.85, "ionisation_energy_hse06_eV": 6.94, "electron_affinity_hse06_eV": 2.48, "gap_at_face_eV": 3.12, "filled_surface_states_above_valence_top_eV": 0.27, "tensile_surface_stress_averaged_over_directions_N_per_m": 0.3, "outer_atoms_move_out_from_slab_middle_A": {"H": -0.09}}, "ground_state": {"method": "r²SCAN+rVV10", "program": "dft", "energy_above_hull_meV_per_atom": 162, "magnetic_order": "none"}, "notes_on_the_results": {"notes": ["Relaxing moves H atoms by up to 1.1 Å, so the values are of a face that has rearranged, and may no longer end as it was cut.", "The remaining notes are on the crystal's structure and ground state.", "Its volume ends 5% smaller than in the measured structure from which it began. The calculation leaves out thermal and zero-point expansion."]}, "run_times": {"this_property": ["The learned potential PET-OMat, first guess at the structure, which DFT may not use (58 atoms): 16 s on 4 vCPUs (Intel Xeon).", "The learned potential PET-OMat, screening and relaxations of candidate slabs, 5 runs: from 8 s (at most 128 atoms) to 18 min (at most 200 atoms, 7 faces) on 16 vCPUs (AMD EPYC), summing to 48 min.", "r²SCAN+rVV10 relaxation in a fixed cell, 5 runs (cell with vacuum): from 72 s (116 atoms, 4 k-points, 14 steps) to 5.2 min (290 atoms, 4 k-points, 14 steps) on 16 vCPUs (Intel Xeon), summing to 14 min.", "r²SCAN+rVV10 single point, 10 runs: from 14 s (58 atoms, 36 k-points) to 4.5 min (290 atoms, 6 k-points, cell with vacuum) on 16 vCPUs (Intel Xeon), summing to 11 min.", "r²SCAN+rVV10 single point with band energies, 3 runs: from 9 s (58 atoms, 18 k-points, bands at 1 k-point) to 6.5 min (290 atoms, 6 k-points, bands at 17 k-points, cell with vacuum) on 16 vCPUs (Intel Xeon), summing to 9.0 min.", "HSE06 single point with band energies (58 atoms, 18 k-points, bands at 2 k-points): 35 s on 32 vCPUs (Intel Xeon).", "HSE06 single point, 2 runs (174 atoms, cell with vacuum): 4.1 min (2 k-points) and 5.1 min (4 k-points) on 16 vCPUs (Intel Xeon).", "Together these used 25 vCPU-hours.", "These runs were for 3 cuts of its faces together."]}}